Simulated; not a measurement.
{"formula": "HgBe2Br6", "space_group": "C2/c", "property": "orbital make-up of the electronic states", "method": {"name": "r²SCAN+rVV10, with Löwdin's projections of the states", "program": "our DFT code", "known_error": "In our tests on 61 crystals, our DFT code and VASP agreed within 0.05 eV on a centre and 1 point on a share nine times in ten, but another choice of orbitals often changes a share by 10 to 60% of itself, and typically moves a centre by 0.1 eV, or by 0.3 for an early metal's d and 0.7 for a metal's p."}, "notes": ["Our DFT code projects the states on free atoms' orbitals, made orthogonal by Löwdin's method, and our own script averages over energy, so counts and shares are approximate.", "A shell's centre is the mean energy of the middle 80% of its filled states, over all its element's atoms, and its marks are the means around their 10% and 90% points. Its count includes its share of the bonds, so a formally empty shell has one too.", "Energies are from the valence-band top, and states are counted down to −17 eV. A shell may have gaps between its marks, so its centre is a mean and needn't be a level. Weight in a distant band can pull a mark far out, and the centre too.", "The shares of the highest filled and the lowest empty state are means over any states that are degenerate with them. Those within 0.3 eV can differ, since a flatter band nearby can outweigh that state.", "These states are calculated without spin–orbit coupling, which would split Br 4p and Hg 5d.", "The remaining notes are on the crystal's structure and ground state.", "The gap of a halide in r²SCAN+rVV10 is typically 25 to 35% too narrow, by our tests.", "With spin–orbit coupling a gap in r²SCAN+rVV10 is usually too narrow, so it needn't be nearer the real one than the gap without."], "caution": "Some of these results are doubtful; see the notes after them.", "values": {"filled_shells": {"Hg 5d": {"electrons_per_atom": 10.0, "centre_eV": -5.58, "lower_mark_eV": -5.9, "upper_mark_eV": -4.0}, "Br 4p": {"electrons_per_atom": 5.3, "centre_eV": -1.66, "lower_mark_eV": -4.0, "upper_mark_eV": -0.3}}, "shares_within_0.3_eV_of_the_valence_band_top_percent": {"Br 4p": 96, "Hg 5d": 3, "the rest": 1}, "shares_within_0.3_eV_of_the_conduction_band_bottom_percent": {"Br 4p": 35, "the rest": 65}, "shares_of_the_highest_filled_state_percent": {"Br 4p": 96, "Hg 5d": 3, "the rest": 1}, "shares_of_the_lowest_empty_state_percent": {"Br 4p": 32, "the rest": 68}}, "structure": {"cell": {"a": 13.405, "b": 12.75, "c": 6.24, "beta": 114.03}, "sites": [["Hg", "4e", 0, 0.2051, 0.25], ["Be", "8f", 0.2056, 0.4231, 0.2826], ["Br", "8f", 0.1201, 0.0808, 0.6169], ["Br", "8f", 0.1312, 0.2829, 0.0752], ["Br", "8f", 0.1472, 0.4331, 0.5627]], "relaxed_in": "r²SCAN+rVV10", "starting_structure": "a calculated one from the Alexandria database"}, "ground_state": {"method": "r²SCAN+rVV10", "program": "our DFT code", "energy_above_hull_meV_per_atom": 22, "magnetic_order": "none"}, "notes_on_the_results": {"notes": ["The rest of the states lies in shells that aren't named, such as most elements' outer s, or in no orbital, as between the atoms. At the conduction-band bottom it is so large that the named shells are a poor description. Most metals' empty p shells aren't projected on, so their neighbours' counts and shares take in part of that weight."]}, "run_times": {"this_property": ["Our DFT code, r²SCAN+rVV10 single point with density of states (18 atoms, 45 k-points, 490-point k-mesh for the density of states): 54 s on 16 vCPUs (Intel Xeon)."]}}